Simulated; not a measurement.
{"formula": "Ba3V2O8", "space_group": "R-3m", "property": "point defect", "of": {"defect": "Cl on O's site", "site": ["O", "6c", 0, 0, 0.3276]}, "method": {"name": "HSE06 supercell at one k-point, with the atoms held where r²SCAN left them after a search in PBEsol, and corrected for its size", "program": "VASP 6.6.1, with our DFT code for the band gap and the permittivities, and pydefect 0.10.1 for the correction", "known_error": "Twenty donors' levels were 0.13 eV from measured ones on average, but the eight deeper than 0.1 eV were 0.3 off and the worst 1.2."}, "notes": ["Charges from +1 to −1 were calculated, in a supercell of 52 atoms whose images lie 9.8 Å apart. There, at one mean-value k-point, away from Γ, VASP relaxed nine defect structures with PBEsol, and then, with r²SCAN, the best at each charge that the defect held. A relaxation stops, often at its first step in the second functional, once it is predicted to gain under 4 meV more in the first or 8 meV in the second, and that gain is counted. One that runs out of steps may have up to 50 meV left. The size correction (after Kumagai and Oba) uses a static permittivity of 10 to 24 by axis. Of two sites it is on the one that is lowest at a charge of +1, by 0.12 eV in PBEsol. Its other charges were started only there, and on another site its levels may differ.", "Each charge's spin was chosen in PBEsol, at a k-point that splits degenerate levels, so a higher one may be the true one. Only the nearest neighbours are listed, so longer bonds may be left out.", "In such a compound of V, HSE06's gap may be too wide as well as too narrow, and the levels' depths err with it.", "The remaining notes are on the crystal's structure and ground state.", "In our tests on thirteen oxides of pentavalent V, the gap in r²SCAN was from 13% narrower than the measured one to 30% wider, and more often wider."], "caution": "Some of these results are doubtful; see the notes after them.", "values": {"host_band_gap_eV": 5.38, "stable_charges": null, "transition_levels": [{"charges": "+1/0", "above_valence_band_eV": 3.22, "below_conduction_band_eV": 2.17}, {"charges": "0/-1", "above_valence_band_eV": null, "below_conduction_band_eV": null}]}, "structure": {"cell": {"a": 5.79, "c": 21.344}, "sites": [["Ba", "3a", 0, 0, 0], ["Ba", "6c", 0, 0, 0.2051], ["V", "6c", 0, 0, 0.4072], ["O", "6c", 0, 0, 0.3276], ["O", "18h", 0.161, 0.839, 0.5657]], "relaxed_in": "r²SCAN", "starting_structure": "a measured one from the Crystallography Open Database"}, "ground_state": {"method": "r²SCAN", "program": "our DFT code", "energy_above_hull_meV_per_atom": 0, "magnetic_order": "none"}, "notes_on_the_results": {"notes": ["VASP then ran HSE06 on three of the defect's structures and on the perfect cell, with the atoms held. Those are the states that were stable in r²SCAN or might become so, and the hybrid hasn't tested any other charge. The valence-band top is the perfect cell's highest level, moved by r²SCAN's step from its k-point to the true top, and the gap of 5.4 eV is HSE06's by our DFT code.", "The study in r²SCAN has these doubts. At a charge of −1, but for the move of the conduction-band bottom to HSE06's, electrons are bound hardly more deeply than in the perfect crystal, if at all, and may lie on the host. So that charge isn't counted. Whether a charge more negative than 0 is stable isn't known, since that turns on an energy that this method can't give. The hybrid ran only on its structures, so a level beside a charge of −1 isn't settled here either.", "As the Fermi level rises through the gap, the defect's charge seems to go from +1 to 0, then −1. (+1/0) lies 3.22 eV above the valence-band top and 2.17 eV below the conduction-band bottom. (0/−1) isn't settled, and came out 4.45 eV above the valence-band top and 0.94 eV below the conduction-band bottom.", "Counting from the valence-band top, the study from r²SCAN's energies, in the same gap, has (+1/0) at 3.58 eV; (0/−1) at 4.67 eV. Not all of that study's levels are settled.", "At a charge of +1, it has 1 V at 2.16 Å and 1 Ba at 2.84 Å, where O had 1 V at 1.70 Å and 1 Ba at 2.62 Å. At a charge of 0, with one unpaired electron and 90% of the atoms' spin on one V, it has 1 V at 2.23 Å and 1 Ba at 2.84 Å, where O had 1 V at 1.70 Å and 1 Ba at 2.62 Å. At a charge of −1, with two unpaired electrons and 96% of the atoms' spin on one V, it has 1 V at 2.29 Å and 1 Ba at 2.85 Å, where O had 1 V at 1.70 Å and 1 Ba at 2.62 Å."]}, "run_times": {"this_property": ["Our DFT code, r²SCAN single point (13 atoms, 4×4×4 k-mesh): 16 s on 4 vCPUs (Intel Xeon Platinum 8488C).", "Our DFT code, HSE06 single point with band energies (13 atoms, 25 k-points, bands at 3 k-points): 24 s on 16 vCPUs (AMD EPYC).", "Our DFT code, r²SCAN single point with band energies (13 atoms, 108 k-points, bands at 4 k-points): 6 s on 4 vCPUs (AMD EPYC).", "Our DFT code, r²SCAN DFPT Γ-point phonons, permittivity and Born charges with their ground state (13 atoms, 4×4×4 k-mesh, 4×4×4 k-mesh for the density and further k-points of its own for the field's response): 41 s on 4 vCPUs (AMD EPYC 9R45).", "pydefect, finite-size charge corrections, 11 runs: 2 s each on 4 vCPUs (Intel Xeon), summing to 22 s.", "Its runs, timed or not, include those on the perfect crystal, and the semilocal search for the defect's structures."]}}